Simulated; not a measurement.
{"formula": "Ba2S", "space_group": "P4_2/mnm", "property": "Bader charges", "method": {"name": "r²SCAN+rVV10, with Bader's analysis of the density", "program": "our DFT code", "known_error": "In our tests on over 100 crystals, our DFT code's and VASP's mean charges of an element differed by 0.01 e in the median, and by about 0.3 e at most, in perchlorates, where our DFT code's match a calculation with all the electrons."}, "notes": ["A Bader charge is not an oxidation state: in a salt it's usually smaller, and in an alloy it also counts how the atoms share the space.", "Our own script averages the atoms' charges, and gives any maximum of the density on a bond between two like atoms of a non-metal or metalloid to those atoms.", "Electrons between the atoms, as in an electride, count as an atom's unless the density has a maximum there."], "caution": "The crystal's structure or ground state is in some doubt; see the notes after the results.", "structure": {"cell": {"a": 7.646, "c": 4.405}, "sites": [["Ba", "4f", 0.2893, 0.2893, 0], ["S", "2a", 0, 0, 0]], "relaxed_in": "r²SCAN+rVV10", "starting_structure": "a calculated one from the Open Quantum Materials Database"}, "values": {"mean_charges_e": {"Ba": 0.77, "S": -1.55}, "mean_basin_volumes_Å3": {"Ba": 46.0, "S": 36.8}}, "ground_state": {"method": "r²SCAN+rVV10", "program": "our DFT code", "energy_above_hull_meV_per_atom": 118, "magnetic_order": "none"}, "notes_on_the_results": {"notes": ["The remaining notes are on the crystal's structure and ground state.", "Another structure of this formula, one from OQMD in space group P4/nmm, lies 75 meV per atom below the crystal."]}, "run_times": {"this_property": ["Our DFT code, r²SCAN+rVV10 single point with Bader charges (6 atoms, 350 k-points): 19 s on 4 vCPUs (Intel Xeon)."]}}